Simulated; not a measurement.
{"material": "amorphous SiO₂/largely crystalline HfO₂ with an oxide layer of 50% Al and 50% Tm", "family": "dipole layers between amorphous silica and largely crystalline hafnia", "design": {"dopant": "Tm", "codopant": "Al", "share": 50}, "added_cations_1e14_per_cm2": {"Al": 3.63, "Tm": 3.63}, "method": "Learned potentials made this structure. NEP89 quenched the two films, and PET-MAD relaxed them, and then, with every mass set to 25 u, melted the middle of the stack at 5000 K, held it at 3200 K for 4.5 ps, cooled it to 1400 K in 9 ps and then to 100 K, and relaxed it. r²SCAN in our DFT code at 500 eV (PAW, Γ point, dipole correction) then relaxed it for up to 12 steps, towards 0.12 eV/Å. Atoms tagged 0 stayed where the potentials put them, and those tagged 2 moved as one body. The undoped stacks' and crystalline oxides' values were calculated beforehand in our DFT code, with the same PAW files. A threshold shift is the vacuum step of a blank, which is the same stack with a layer of HfO₂, less this stack's. The learned potential is poor for open 4f shells, so it melted Lu in place of Tm, and only the DFT relaxation tells the two apart. There Tm is trivalent, with its 4f electrons held in the core, so their levels are left out of the gap.", "check_against_measurements": "This method missed its check: for six elements, differences between mean shifts were 0.32 V off, where 0.25 was allowed and predicting no change gives 0.44. That supports a large change's direction, and not its size. The other quantities are unchecked. Measured with Al alone, in other stacks: +40 mV for each 10¹⁴/cm² (Suarez-Segovia et al., IEEE Electron Device Letters), and +0.12 V for 0.56 nm of its oxide (Zheng et al., IEEE Transactions on Electron Devices, 2022). No measured shift was compared for Tm.", "limits": "There is no silicon channel, gate metal or fixed charge, and the layer was put at the interface by hand. The potentials have no explicit long-range electrostatics. PET-MAD's energies favour large dipoles more than r²SCAN's do, so it probably exaggerates differences between layers. The slab's free faces can set its gap. The melt's height is fixed by an assumed volume for each oxide, which the added thickness mostly repeats.", "note": "This is one small glass. Its step scatters from glass to glass by 0.6 to 1.2 V, depending on the layer, so only the mean of many is a prediction. A state's shares are as our DFT code divides it among the atoms, and another division would give other shares.", "caution": "Some of these results are doubtful; see the notes after them.", "zero_of_the_shifts": "The blank only adds HfO₂ to HfO₂, which should shift nothing, yet its vacuum step lies 0.26 ± 0.05 V from that of the stack with no layer, for an unknown cause. So the zero of these shifts is unsure by about that much, and those from the blank were mostly more negative than the measured ones. This layer's mean shift is negative from the blank and positive from the stack with no layer, so the calculation doesn't show which way it moves a threshold.", "threshold_shift_of_all_cells_V": {"mean": -0.088, "standard_error": 0.086, "cells": 127, "mean_from_the_stack_with_no_layer": 0.173}, "r2SCAN": {"vacuum_step_hafnia_less_silica_eV": -0.273, "slab_gap_eV": 4.018, "highest_filled_state_shares": {"Si": 0.0, "O": 0.96, "Hf": 0.04, "Al": 0.0, "Tm": 0.0}, "lowest_empty_state_shares": {"Si": 0.01, "O": 0.48, "Hf": 0.5, "Al": 0.0, "Tm": 0.01}, "threshold_shift_V": -1.644, "largest_force_left_eV_per_angstrom": 0.112, "dopants": {"Al": {"effective_coordination_number": 4.14, "oxygen_bond_angstrom": 1.799, "share_of_its_oxygens_on_Si": 0.29, "share_of_its_oxygens_on_Hf": 0.71}, "Tm": {"effective_coordination_number": 4.84, "oxygen_bond_angstrom": 2.169, "share_of_its_oxygens_on_Si": 0.33, "share_of_its_oxygens_on_Hf": 0.61}}, "Si_O_Si_bridges": 42, "oxygens_on_one_Si": 12, "O_O_bonds": 0}, "structure_from_the_learned_potentials": {"cell_angstrom": [10.5, 10.5, 29.0], "elements": "Si Si O O Si O Si O O O O O Si O O O Si O O O O Si O O Si O O O O O Si O O O O O O Si O O Si O O O Si O O O O O O Si O Si O O O Si O Si Si O Si Si Si Si Si O Si O Si O O O O Hf O Hf O O Hf O O Hf Hf Hf O Hf Hf O Hf O O O O O O O O Hf Hf O O O Hf Hf O Hf O O O O O Hf O O Hf Hf O O O Hf O O O O O Hf O O O Hf Hf O O O O Hf Hf Hf O O O O Al O Al Al O O Tm O O Tm O Al Tm O O O Tm O O O", "tags": "11101100101010010100111100111001100011101110011100100000011110100000011022212222111112112111122221212221221222112112221111211121112221221121212111111111111111111111", "positions_angstrom": [[2.95, 10.129, 14.814], [0.26, 5.944, 10.542], [9.839, 7.222, 10.129], [8.092, 8.083, 7.892], [0.311, 3.202, 9.123], [8.291, 8.143, 13.419], [3.524, 4.917, 7.918], [3.116, 3.634, 6.973], [1.698, 9.867, 10.552], [4.098, 6.416, 5.426], [4.447, 3.301, 11.572], [0.769, 2.7, 5.997], [1.39, 10.335, 12.086], [2.774, 8.664, 6.396], [2.64, 6.227, 7.559], [7.577, 1.196, 9.955], [5.498, 5.743, 6.058], [0.627, 4.802, 9.412], [1.29, 6.825, 5.47], [4.812, 10.078, 5.99], [4.07, 8.792, 10.715], [4.401, 4.671, 10.712], [2.559, 9.805, 13.178], [3.525, 0.914, 10.748], [6.309, 0.128, 6.184], [5.06, 5.32, 7.565], [3.889, 5.769, 11.788], [1.546, 6.513, 11.324], [3.371, 4.553, 9.481], [6.863, 2.955, 7.627], [2.055, 2.389, 6.953], [5.264, 2.187, 9.427], [2.684, 6.61, 13.765], [10.346, 6.828, 7.811], [1.585, 2.335, 8.511], [8.13, 5.674, 8.905], [1.357, 1.404, 12.463], [7.282, 0.431, 11.394], [8.171, 0.613, 12.823], [6.619, 6.899, 6.002], [9.289, 3.663, 11.545], [10.159, 2.718, 10.532], [7.478, 6.66, 11.294], [3.594, 10.123, 8.425], [2.75, 7.057, 6.165], [7.808, 3.973, 10.978], [5.769, 5.168, 10.085], [5.846, 7.91, 13.002], [6.418, 1.572, 5.425], [9.166, 7.465, 5.57], [9.386, 3.048, 13.031], [3.431, 10.082, 6.819], [10.021, 4.987, 6.06], [7.791, 7.989, 6.285], [2.642, 0.963, 6.455], [6.151, 4.342, 5.451], [6.517, 0.387, 7.769], [2.383, 5.725, 12.456], [0.051, 9.58, 12.449], [3.26, 9.965, 10.022], [4.773, 1.855, 10.94], [9.66, 3.036, 7.98], [7.322, 5.39, 10.314], [9.029, 7.041, 8.732], [10.364, 6.546, 6.2], [6.956, 3.012, 5.994], [6.589, 1.735, 8.655], [8.534, 3.008, 5.598], [9.867, 3.431, 6.405], [9.963, 5.126, 11.687], [7.189, 7.966, 12.197], [7.341, 9.453, 5.732], [5.966, 7.436, 23.569], [8.359, 9.185, 21.562], [3.159, 0.435, 23.516], [0.939, 4.052, 17.439], [5.637, 2.186, 21.758], [9.776, 0.432, 22.047], [5.966, 0.436, 23.569], [3.109, 9.186, 21.56], [6.51, 0.347, 17.218], [0.654, 5.807, 18.519], [2.135, 0.155, 19.298], [1.213, 2.018, 19.735], [7.737, 5.163, 16.457], [7.11, 9.185, 23.146], [7.794, 6.425, 18.313], [8.636, 2.676, 18.451], [4.524, 7.436, 22.042], [4.999, 9.467, 17.835], [0.6, 9.298, 19.571], [10.186, 9.089, 17.769], [6.305, 1.198, 15.331], [5.637, 5.685, 21.757], [3.108, 2.186, 21.56], [0.717, 0.432, 23.572], [3.108, 5.689, 21.56], [0.393, 1.897, 17.769], [8.407, 3.936, 23.521], [2.879, 6.084, 18.879], [1.862, 5.682, 23.147], [5.966, 3.936, 23.571], [0.387, 9.184, 21.759], [9.943, 7.693, 19.972], [7.111, 5.685, 23.147], [1.862, 2.183, 23.147], [10.138, 0.519, 19.954], [7.111, 2.184, 23.147], [0.716, 3.933, 23.575], [3.157, 3.935, 23.515], [6.764, 6.656, 15.49], [4.488, 7.399, 19.968], [8.358, 2.186, 21.563], [10.399, 0.195, 16.46], [2.46, 5.446, 16.992], [3.158, 7.436, 23.518], [9.774, 7.433, 22.047], [4.525, 3.936, 22.043], [9.203, 6.788, 16.104], [7.024, 1.426, 18.928], [2.171, 3.627, 19.006], [9.657, 7.017, 18.103], [0.386, 5.683, 21.76], [7.12, 3.983, 18.093], [9.256, 9.562, 15.154], [2.225, 8.026, 18.897], [0.386, 2.184, 21.762], [0.792, 2.725, 13.747], [9.995, 3.371, 19.755], [4.635, 0.613, 19.965], [0.718, 7.433, 23.572], [1.863, 9.182, 23.146], [9.774, 3.933, 22.048], [4.949, 1.758, 17.467], [8.407, 7.436, 23.522], [8.408, 0.434, 23.52], [4.973, 3.788, 19.863], [3.825, 9.336, 19.416], [4.526, 0.437, 22.044], [8.109, 1.93, 14.697], [5.637, 9.186, 21.756], [10.135, 1.508, 14.871], [8.358, 5.687, 21.562], [9.449, 4.138, 17.102], [9.188, 9.687, 13.41], [4.679, 3.733, 15.261], [8.103, 8.002, 15.337], [5.338, 2.132, 19.238], [8.445, 1.261, 16.774], [3.542, 1.111, 14.919], [3.901, 8.137, 12.695], [1.453, 3.511, 15.503], [7.691, 3.737, 15.054], [5.247, 7.829, 16.431], [7.058, 9.049, 16.388], [4.754, 2.1, 15.711], [3.059, 4.863, 15.111], [4.694, 6.212, 17.852], [3.969, 8.88, 15.025], [1.616, 10.098, 15.731], [6.126, 5.577, 19.403], [1.927, 4.283, 12.976], [7.357, 9.308, 11.235], [5.858, 1.067, 11.853]]}, "structure_after_r2SCAN": {"cell_angstrom": [10.5, 10.5, 29.0], "elements": "Si Si O O Si O Si O O O O O Si O O O Si O O O O Si O O Si O O O O O Si O O O O O O Si O O Si O O O Si O O O O O O Si O Si O O O Si O Si Si O Si Si Si Si Si O Si O Si O O O O Hf O Hf O O Hf O O Hf Hf Hf O Hf Hf O Hf O O O O O O O O Hf Hf O O O Hf Hf O Hf O O O O O Hf O O Hf Hf O O O Hf O O O O O Hf O O O Hf Hf O O O O Hf Hf Hf O O O O Al O Al Al O O Tm O O Tm O Al Tm O O O Tm O O O", "tags": "11101100101010010100111100111001100011101110011100100000011110100000011022212222111112112111122221212221221222112112221111211121112221221121212111111111111111111111", "positions_angstrom": [[2.897, 10.119, 14.697], [0.249, 5.954, 10.512], [9.841, 7.248, 10.115], [8.092, 8.083, 7.892], [0.314, 3.206, 9.118], [8.261, 8.142, 13.338], [3.524, 4.917, 7.918], [3.116, 3.634, 6.973], [1.683, 9.841, 10.461], [4.098, 6.416, 5.426], [4.444, 3.284, 11.555], [0.769, 2.7, 5.997], [1.324, 10.297, 11.987], [2.774, 8.664, 6.396], [2.64, 6.227, 7.559], [7.582, 1.203, 9.928], [5.498, 5.743, 6.058], [0.621, 4.807, 9.385], [1.29, 6.825, 5.47], [4.812, 10.078, 5.99], [4.074, 8.788, 10.693], [4.392, 4.658, 10.708], [2.462, 9.759, 13.091], [3.503, 0.901, 10.739], [6.309, 0.128, 6.184], [5.06, 5.32, 7.565], [3.863, 5.75, 11.782], [1.545, 6.52, 11.272], [3.362, 4.544, 9.473], [6.863, 2.955, 7.627], [2.055, 2.389, 6.953], [5.247, 2.169, 9.405], [2.595, 6.576, 13.725], [10.346, 6.828, 7.811], [1.585, 2.335, 8.511], [8.13, 5.674, 8.905], [1.286, 1.362, 12.356], [7.268, 0.413, 11.347], [8.171, 0.592, 12.747], [6.619, 6.899, 6.002], [9.28, 3.673, 11.522], [10.151, 2.726, 10.516], [7.48, 6.655, 11.25], [3.594, 10.123, 8.425], [2.75, 7.057, 6.165], [7.793, 3.96, 10.962], [5.755, 5.158, 10.076], [5.808, 7.854, 12.928], [6.418, 1.572, 5.425], [9.166, 7.465, 5.57], [9.381, 3.057, 12.998], [3.431, 10.082, 6.819], [10.021, 4.987, 6.06], [7.791, 7.989, 6.285], [2.642, 0.963, 6.455], [6.151, 4.342, 5.451], [6.517, 0.387, 7.769], [2.333, 5.694, 12.411], [-0.022, 9.533, 12.305], [3.256, 9.954, 10.007], [4.755, 1.839, 10.919], [9.66, 3.036, 7.98], [7.309, 5.374, 10.298], [9.029, 7.041, 8.732], [10.364, 6.546, 6.2], [6.956, 3.012, 5.994], [6.589, 1.735, 8.655], [8.534, 3.008, 5.598], [9.867, 3.431, 6.405], [9.934, 5.145, 11.645], [7.155, 7.958, 12.137], [7.341, 9.453, 5.732], [5.821, 7.425, 23.391], [8.213, 9.174, 21.384], [3.013, 0.424, 23.338], [0.868, 4.021, 17.322], [5.492, 2.174, 21.58], [9.63, 0.42, 21.869], [5.82, 0.425, 23.391], [2.964, 9.175, 21.382], [6.459, 0.303, 17.103], [0.596, 5.786, 18.392], [2.027, 0.137, 19.131], [1.138, 1.992, 19.609], [7.684, 5.122, 16.313], [6.964, 9.174, 22.968], [7.724, 6.406, 18.141], [8.556, 2.642, 18.32], [4.379, 7.424, 21.864], [4.927, 9.438, 17.679], [0.504, 9.274, 19.437], [10.12, 9.051, 17.627], [6.266, 1.128, 15.2], [5.492, 5.674, 21.579], [2.963, 2.175, 21.382], [0.571, 0.421, 23.394], [2.963, 5.677, 21.382], [0.324, 1.891, 17.634], [8.261, 3.925, 23.343], [2.796, 6.081, 18.745], [1.716, 5.671, 22.969], [5.82, 3.925, 23.393], [0.241, 9.173, 21.581], [9.832, 7.668, 19.811], [6.966, 5.673, 22.97], [1.716, 2.172, 22.969], [10.026, 0.5, 19.776], [6.965, 2.173, 22.97], [0.571, 3.922, 23.397], [3.012, 3.924, 23.337], [6.744, 6.635, 15.345], [4.371, 7.378, 19.792], [8.213, 2.175, 21.385], [10.372, 0.177, 16.38], [2.392, 5.408, 16.881], [3.013, 7.424, 23.34], [9.628, 7.422, 21.87], [4.38, 3.925, 21.865], [9.18, 6.735, 15.952], [6.93, 1.404, 18.801], [2.085, 3.591, 18.886], [9.599, 6.988, 17.951], [0.241, 5.672, 21.582], [7.046, 3.96, 17.956], [9.238, 9.533, 15.07], [2.128, 8.016, 18.739], [0.24, 2.172, 21.584], [0.778, 2.668, 13.68], [9.903, 3.373, 19.601], [4.51, 0.61, 19.788], [0.572, 7.422, 23.394], [1.717, 9.171, 22.968], [9.629, 3.922, 21.87], [4.888, 1.719, 17.304], [8.262, 7.424, 23.344], [8.262, 0.423, 23.342], [4.874, 3.775, 19.686], [3.723, 9.327, 19.237], [4.38, 0.426, 21.866], [8.075, 1.888, 14.614], [5.491, 9.175, 21.578], [10.108, 1.452, 14.766], [8.213, 5.676, 21.384], [9.381, 4.107, 16.957], [9.176, 9.672, 13.34], [4.693, 3.685, 15.137], [8.085, 7.975, 15.233], [5.24, 2.116, 19.074], [8.396, 1.224, 16.666], [3.488, 1.106, 14.737], [3.846, 8.088, 12.664], [1.466, 3.446, 15.413], [7.623, 3.684, 14.926], [5.22, 7.796, 16.298], [7.037, 9.011, 16.288], [4.729, 2.045, 15.552], [3.066, 4.821, 15.04], [4.64, 6.189, 17.683], [3.939, 8.885, 14.884], [1.601, 10.082, 15.657], [6.058, 5.566, 19.252], [1.891, 4.234, 12.865], [7.296, 9.294, 11.168], [5.853, 1.057, 11.814]]}, "notes_on_the_results": {"known_limit": "Where our DFT code holds a lanthanide's 4f shell in the core, it uses pslibrary's PAW files with an added f projector. That projector was set by agreement with VASP, so a repeat in VASP isn't wholly independent. "}, "run_times": ["melt and quench of 2 cells with the learned potential PET-MAD, 64 runs (164 atoms): 3,037 to 5,929 s each on 4 vCPUs (AMD EPYC, Intel Xeon).", "r²SCAN relaxation in our DFT code, 127 runs (164 atoms): 94 to 840 s each on 16 vCPUs (AMD EPYC, Intel Xeon).", "HSE06 single point in our DFT code, 4 runs (164 atoms): 530 to 1,198 s each on 16 vCPUs (AMD EPYC, Intel Xeon)."]}